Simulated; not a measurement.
{"series": "on several surfaces: first AlEt₃ monomer binds at X–H and loses Et as C₂H₆; and in this step O₃ enters a C–H bond of the grafted group's Et", "what_changes": "the surface", "about": "These values are gathered from the members' own records, and the series may have further members that aren't given here. A pair of members is compared in the methods that have both. The methods disagree on it if two put it in opposite orders, each by more than any stated margin, and it's otherwise too close to tell if one is within that margin. Signs are counted likewise. A percentage is null where the mean size is within the margin. Agreement between methods doesn't show that they're right.", "quantities": [{"quantity": "the barrier from the lowest earlier minimum on the surface to the saddle, in eV", "methods_and_checks": [{"for": ["hydroxylated α-Al₂O₃(0001), with 15.3 bridging OH per nm²"], "about": "Plane-wave PAW DFT on slabs in the DFT code, with no zero-point terms. A learned potential proposed the structures, r²SCAN+rVV10 converged them, and any other method is a single point on those. This sort of step hasn't been checked against measurements. Where 17 of our saddles' energies from the gas were set against experiments, mostly for small molecules on silicon and metals, r²SCAN+rVV10 was off by 0.38 eV on average (70% of their mean size), and too low in 16. On the same structures the error was 0.30 eV (55%) in rev-vdW-DF2, 0.28 eV (51%) in RPBE. RPBE has no dispersion term, so can put a state that dispersion binds, as it does a large adsorbed molecule, far too high. The methods' agreement is therefore also counted without it."}, {"for": ["α-cristobalite SiO₂(101) with 4.9 single silanols per nm²"], "about": "Plane-wave PAW DFT on slabs in the DFT code, with no zero-point terms. A learned potential proposed the structures, r²SCAN+rVV10 converged them, and any other method is a single point on those. This sort of step hasn't been checked against measurements. Where 17 of our saddles' energies from the gas were set against experiments, mostly for small molecules on silicon and metals, r²SCAN+rVV10 was off by 0.38 eV on average (70% of their mean size), and too low in 16. On the same structures the error was 0.30 eV (55%) in rev-vdW-DF2, 0.28 eV (51%) in RPBE. RPBE has no dispersion term, so can put a state that dispersion binds, as it does a large adsorbed molecule, far too high. The methods' agreement is therefore also counted without it. A value “on a cluster” is a hybrid's on the slab, corrected to the named method on a cluster that is cut from it, and so isn't independent of that hybrid's."}], "members": [{"member": "hydroxylated α-Al₂O₃(0001), with 15.3 bridging OH per nm²", "note": "Its own record lists a doubt. The program warned of one of its states in HSE06-D3(BJ).", "r²SCAN+rVV10": 0.21, "HSE06-D3(BJ)": 0.26, "rev-vdW-DF2": 0.26, "RPBE": 0.35}, {"member": "α-cristobalite SiO₂(101) with 4.9 single silanols per nm²", "note": "Its own record lists a doubt. The program warned of one of its states in rev-vdW-DF2 and RPBE.", "r²SCAN+rVV10": 0.99, "HSE06-D3(BJ)": 0.94, "rev-vdW-DF2": 0.68, "RPBE": 0.64, "ωB97M-V": 1.11}], "agreement": {"margin": 0.03, "all methods but RPBE": {"on_each_member's_sign": {"agree": 2, "disagree": 0}, "on_each_pair's_order": {"agree": 1, "disagree": 0}}, "all methods": {"on_each_member's_sign": {"agree": 2, "disagree": 0}, "on_each_pair's_order": {"agree": 1, "disagree": 0}}, "HSE06-D3(BJ) against r²SCAN+rVV10": {"on_each_member's_sign": {"agree": 2, "disagree": 0}, "on_each_pair's_order": {"agree": 1, "disagree": 0}, "mean_difference": 0.0, "mean_absolute_difference_as_percent_of_the_mean_size": 8.3, "mean_absolute_difference_in_changes_between_members_as_percent_of_their_mean_size": 12.8}, "rev-vdW-DF2 against r²SCAN+rVV10": {"on_each_member's_sign": {"agree": 2, "disagree": 0}, "on_each_pair's_order": {"agree": 1, "disagree": 0}, "mean_difference": -0.13, "mean_absolute_difference_as_percent_of_the_mean_size": 30.0, "mean_absolute_difference_in_changes_between_members_as_percent_of_their_mean_size": 46.2}, "RPBE against r²SCAN+rVV10": {"on_each_member's_sign": {"agree": 2, "disagree": 0}, "on_each_pair's_order": {"agree": 1, "disagree": 0}, "mean_difference": -0.105, "mean_absolute_difference_as_percent_of_the_mean_size": 40.8, "mean_absolute_difference_in_changes_between_members_as_percent_of_their_mean_size": 62.8}}}, {"quantity": "the largest rise on the whole way from the reactants to the products, any desorption included, in eV", "methods_and_checks": [{"for": ["hydroxylated α-Al₂O₃(0001), with 15.3 bridging OH per nm²"], "about": "Plane-wave PAW DFT on slabs in the DFT code, with no zero-point terms. A learned potential proposed the structures, r²SCAN+rVV10 converged them, and any other method is a single point on those. This sort of step hasn't been checked against measurements. Where 17 of our saddles' energies from the gas were set against experiments, mostly for small molecules on silicon and metals, r²SCAN+rVV10 was off by 0.38 eV on average (70% of their mean size), and too low in 16. On the same structures the error was 0.30 eV (55%) in rev-vdW-DF2, 0.28 eV (51%) in RPBE. RPBE has no dispersion term, so can put a state that dispersion binds, as it does a large adsorbed molecule, far too high. The methods' agreement is therefore also counted without it."}, {"for": ["α-cristobalite SiO₂(101) with 4.9 single silanols per nm²"], "about": "Plane-wave PAW DFT on slabs in the DFT code, with no zero-point terms. A learned potential proposed the structures, r²SCAN+rVV10 converged them, and any other method is a single point on those. This sort of step hasn't been checked against measurements. Where 17 of our saddles' energies from the gas were set against experiments, mostly for small molecules on silicon and metals, r²SCAN+rVV10 was off by 0.38 eV on average (70% of their mean size), and too low in 16. On the same structures the error was 0.30 eV (55%) in rev-vdW-DF2, 0.28 eV (51%) in RPBE. RPBE has no dispersion term, so can put a state that dispersion binds, as it does a large adsorbed molecule, far too high. The methods' agreement is therefore also counted without it. A value “on a cluster” is a hybrid's on the slab, corrected to the named method on a cluster that is cut from it, and so isn't independent of that hybrid's."}], "members": [{"member": "hydroxylated α-Al₂O₃(0001), with 15.3 bridging OH per nm²", "note": "Its own record lists a doubt. The program warned of one of its states in HSE06-D3(BJ).", "r²SCAN+rVV10": 0.21, "HSE06-D3(BJ)": 0.26, "rev-vdW-DF2": 0.26, "RPBE": 0.35}, {"member": "α-cristobalite SiO₂(101) with 4.9 single silanols per nm²", "note": "Its own record lists a doubt. The program warned of one of its states in rev-vdW-DF2 and RPBE.", "r²SCAN+rVV10": 0.99, "HSE06-D3(BJ)": 0.94, "rev-vdW-DF2": 0.68, "RPBE": 0.64, "ωB97M-V": 1.11}], "agreement": {"margin": 0.03, "all methods but RPBE": {"on_each_member's_sign": {"agree": 2, "disagree": 0}, "on_each_pair's_order": {"agree": 1, "disagree": 0}}, "all methods": {"on_each_member's_sign": {"agree": 2, "disagree": 0}, "on_each_pair's_order": {"agree": 1, "disagree": 0}}, "HSE06-D3(BJ) against r²SCAN+rVV10": {"on_each_member's_sign": {"agree": 2, "disagree": 0}, "on_each_pair's_order": {"agree": 1, "disagree": 0}, "mean_difference": 0.0, "mean_absolute_difference_as_percent_of_the_mean_size": 8.3, "mean_absolute_difference_in_changes_between_members_as_percent_of_their_mean_size": 12.8}, "rev-vdW-DF2 against r²SCAN+rVV10": {"on_each_member's_sign": {"agree": 2, "disagree": 0}, "on_each_pair's_order": {"agree": 1, "disagree": 0}, "mean_difference": -0.13, "mean_absolute_difference_as_percent_of_the_mean_size": 30.0, "mean_absolute_difference_in_changes_between_members_as_percent_of_their_mean_size": 46.2}, "RPBE against r²SCAN+rVV10": {"on_each_member's_sign": {"agree": 2, "disagree": 0}, "on_each_pair's_order": {"agree": 1, "disagree": 0}, "mean_difference": -0.105, "mean_absolute_difference_as_percent_of_the_mean_size": 40.8, "mean_absolute_difference_in_changes_between_members_as_percent_of_their_mean_size": 62.8}}}, {"quantity": "the saddle's energy from the gas, in eV", "methods_and_checks": [{"for": ["hydroxylated α-Al₂O₃(0001), with 15.3 bridging OH per nm²"], "about": "Plane-wave PAW DFT on slabs in the DFT code, with no zero-point terms. A learned potential proposed the structures, r²SCAN+rVV10 converged them, and any other method is a single point on those. This sort of step hasn't been checked against measurements. Where 17 of our saddles' energies from the gas were set against experiments, mostly for small molecules on silicon and metals, r²SCAN+rVV10 was off by 0.38 eV on average (70% of their mean size), and too low in 16. On the same structures the error was 0.30 eV (55%) in rev-vdW-DF2, 0.28 eV (51%) in RPBE. RPBE has no dispersion term, so can put a state that dispersion binds, as it does a large adsorbed molecule, far too high. The methods' agreement is therefore also counted without it."}, {"for": ["α-cristobalite SiO₂(101) with 4.9 single silanols per nm²"], "about": "Plane-wave PAW DFT on slabs in the DFT code, with no zero-point terms. A learned potential proposed the structures, r²SCAN+rVV10 converged them, and any other method is a single point on those. This sort of step hasn't been checked against measurements. Where 17 of our saddles' energies from the gas were set against experiments, mostly for small molecules on silicon and metals, r²SCAN+rVV10 was off by 0.38 eV on average (70% of their mean size), and too low in 16. On the same structures the error was 0.30 eV (55%) in rev-vdW-DF2, 0.28 eV (51%) in RPBE. RPBE has no dispersion term, so can put a state that dispersion binds, as it does a large adsorbed molecule, far too high. The methods' agreement is therefore also counted without it. A value “on a cluster” is a hybrid's on the slab, corrected to the named method on a cluster that is cut from it, and so isn't independent of that hybrid's."}], "members": [{"member": "hydroxylated α-Al₂O₃(0001), with 15.3 bridging OH per nm²", "note": "Its own record lists a doubt.", "r²SCAN+rVV10": -0.37, "HSE06-D3(BJ)": -0.05, "rev-vdW-DF2": -0.32, "RPBE": 0.22}, {"member": "α-cristobalite SiO₂(101) with 4.9 single silanols per nm²", "note": "Its own record lists a doubt.", "r²SCAN+rVV10": -0.72, "HSE06-D3(BJ)": -0.36, "rev-vdW-DF2": -0.58, "RPBE": -0.19, "ωB97M-V": -0.17}], "agreement": {"margin": 0.03, "all methods but RPBE": {"on_each_member's_sign": {"agree": 2, "disagree": 0}, "on_each_pair's_order": {"agree": 1, "disagree": 0}}, "all methods": {"on_each_member's_sign": {"agree": 1, "disagree": 1}, "on_each_pair's_order": {"agree": 1, "disagree": 0}}, "HSE06-D3(BJ) against r²SCAN+rVV10": {"on_each_member's_sign": {"agree": 2, "disagree": 0}, "on_each_pair's_order": {"agree": 1, "disagree": 0}, "mean_difference": 0.34, "mean_absolute_difference_as_percent_of_the_mean_size": 62.4, "mean_absolute_difference_in_changes_between_members_as_percent_of_their_mean_size": 11.4}, "rev-vdW-DF2 against r²SCAN+rVV10": {"on_each_member's_sign": {"agree": 2, "disagree": 0}, "on_each_pair's_order": {"agree": 1, "disagree": 0}, "mean_difference": 0.095, "mean_absolute_difference_as_percent_of_the_mean_size": 17.4, "mean_absolute_difference_in_changes_between_members_as_percent_of_their_mean_size": 25.7}, "RPBE against r²SCAN+rVV10": {"on_each_member's_sign": {"agree": 1, "disagree": 1}, "on_each_pair's_order": {"agree": 1, "disagree": 0}, "mean_difference": 0.56, "mean_absolute_difference_as_percent_of_the_mean_size": 102.8, "mean_absolute_difference_in_changes_between_members_as_percent_of_their_mean_size": 17.1}}}, {"quantity": "the adsorption energy, in eV", "methods_and_checks": [{"for": ["hydroxylated α-Al₂O₃(0001), with 15.3 bridging OH per nm²"], "about": "Plane-wave PAW DFT on slabs in the DFT code, with no zero-point terms. A learned potential proposed the structures, r²SCAN+rVV10 converged them, and any other method is a single point on those. This sort of step hasn't been checked against measurements. Where 17 of our saddles' energies from the gas were set against experiments, mostly for small molecules on silicon and metals, r²SCAN+rVV10 was off by 0.38 eV on average (70% of their mean size), and too low in 16. On the same structures the error was 0.30 eV (55%) in rev-vdW-DF2, 0.28 eV (51%) in RPBE. RPBE has no dispersion term, so can put a state that dispersion binds, as it does a large adsorbed molecule, far too high. The methods' agreement is therefore also counted without it."}, {"for": ["α-cristobalite SiO₂(101) with 4.9 single silanols per nm²"], "about": "Plane-wave PAW DFT on slabs in the DFT code, with no zero-point terms. A learned potential proposed the structures, r²SCAN+rVV10 converged them, and any other method is a single point on those. This sort of step hasn't been checked against measurements. Where 17 of our saddles' energies from the gas were set against experiments, mostly for small molecules on silicon and metals, r²SCAN+rVV10 was off by 0.38 eV on average (70% of their mean size), and too low in 16. On the same structures the error was 0.30 eV (55%) in rev-vdW-DF2, 0.28 eV (51%) in RPBE. RPBE has no dispersion term, so can put a state that dispersion binds, as it does a large adsorbed molecule, far too high. The methods' agreement is therefore also counted without it. A value “on a cluster” is a hybrid's on the slab, corrected to the named method on a cluster that is cut from it, and so isn't independent of that hybrid's."}], "members": [{"member": "hydroxylated α-Al₂O₃(0001), with 15.3 bridging OH per nm²", "note": "Its own record lists a doubt. The program warned of one of its states in HSE06-D3(BJ).", "r²SCAN+rVV10": -0.58, "HSE06-D3(BJ)": -0.18, "rev-vdW-DF2": -0.58, "RPBE": -0.13}, {"member": "α-cristobalite SiO₂(101) with 4.9 single silanols per nm²", "note": "Its own record lists a doubt. In its adsorbed state the surface is already a radical, so the gas has begun to react. The program warned of one of its states in rev-vdW-DF2 and RPBE.", "r²SCAN+rVV10": -1.71, "HSE06-D3(BJ)": -1.3, "rev-vdW-DF2": -1.26, "RPBE": -0.83, "ωB97M-V": -1.28}], "agreement": {"margin": 0.03, "all methods but RPBE": {"on_each_member's_sign": {"agree": 2, "disagree": 0}, "on_each_pair's_order": {"agree": 1, "disagree": 0}}, "all methods": {"on_each_member's_sign": {"agree": 2, "disagree": 0}, "on_each_pair's_order": {"agree": 1, "disagree": 0}}, "HSE06-D3(BJ) against r²SCAN+rVV10": {"on_each_member's_sign": {"agree": 2, "disagree": 0}, "on_each_pair's_order": {"agree": 1, "disagree": 0}, "mean_difference": 0.405, "mean_absolute_difference_as_percent_of_the_mean_size": 35.4, "mean_absolute_difference_in_changes_between_members_as_percent_of_their_mean_size": 0.9}, "rev-vdW-DF2 against r²SCAN+rVV10": {"on_each_member's_sign": {"agree": 2, "disagree": 0}, "on_each_pair's_order": {"agree": 1, "disagree": 0}, "mean_difference": 0.225, "mean_absolute_difference_as_percent_of_the_mean_size": 19.7, "mean_absolute_difference_in_changes_between_members_as_percent_of_their_mean_size": 39.8}, "RPBE against r²SCAN+rVV10": {"on_each_member's_sign": {"agree": 2, "disagree": 0}, "on_each_pair's_order": {"agree": 1, "disagree": 0}, "mean_difference": 0.665, "mean_absolute_difference_as_percent_of_the_mean_size": 58.1, "mean_absolute_difference_in_changes_between_members_as_percent_of_their_mean_size": 38.1}}}, {"quantity": "the reaction energy, in eV", "methods_and_checks": [{"for": ["hydroxylated α-Al₂O₃(0001), with 15.3 bridging OH per nm²"], "about": "Plane-wave PAW DFT on slabs in the DFT code, with no zero-point terms. A learned potential proposed the structures, r²SCAN+rVV10 converged them, and any other method is a single point on those. This sort of step hasn't been checked against measurements. Where 17 of our saddles' energies from the gas were set against experiments, mostly for small molecules on silicon and metals, r²SCAN+rVV10 was off by 0.38 eV on average (70% of their mean size), and too low in 16. On the same structures the error was 0.30 eV (55%) in rev-vdW-DF2, 0.28 eV (51%) in RPBE. RPBE has no dispersion term, so can put a state that dispersion binds, as it does a large adsorbed molecule, far too high. The methods' agreement is therefore also counted without it."}, {"for": ["α-cristobalite SiO₂(101) with 4.9 single silanols per nm²"], "about": "Plane-wave PAW DFT on slabs in the DFT code, with no zero-point terms. A learned potential proposed the structures, r²SCAN+rVV10 converged them, and any other method is a single point on those. This sort of step hasn't been checked against measurements. Where 17 of our saddles' energies from the gas were set against experiments, mostly for small molecules on silicon and metals, r²SCAN+rVV10 was off by 0.38 eV on average (70% of their mean size), and too low in 16. On the same structures the error was 0.30 eV (55%) in rev-vdW-DF2, 0.28 eV (51%) in RPBE. RPBE has no dispersion term, so can put a state that dispersion binds, as it does a large adsorbed molecule, far too high. The methods' agreement is therefore also counted without it. A value “on a cluster” is a hybrid's on the slab, corrected to the named method on a cluster that is cut from it, and so isn't independent of that hybrid's."}], "members": [{"member": "hydroxylated α-Al₂O₃(0001), with 15.3 bridging OH per nm²", "note": "Its own record lists a doubt.", "r²SCAN+rVV10": -2.8, "HSE06-D3(BJ)": -2.69, "rev-vdW-DF2": -2.48, "RPBE": -1.5}, {"member": "α-cristobalite SiO₂(101) with 4.9 single silanols per nm²", "note": "Its own record lists a doubt.", "r²SCAN+rVV10": -2.63, "HSE06-D3(BJ)": -2.57, "rev-vdW-DF2": -2.3, "RPBE": -1.57, "ωB97M-V": -2.81}], "agreement": {"margin": 0.03, "all methods but RPBE": {"on_each_member's_sign": {"agree": 2, "disagree": 0}, "on_each_pair's_order": {"agree": 1, "disagree": 0}}, "all methods": {"on_each_member's_sign": {"agree": 2, "disagree": 0}, "on_each_pair's_order": {"agree": 0, "disagree": 1}}, "HSE06-D3(BJ) against r²SCAN+rVV10": {"on_each_member's_sign": {"agree": 2, "disagree": 0}, "on_each_pair's_order": {"agree": 1, "disagree": 0}, "mean_difference": 0.085, "mean_absolute_difference_as_percent_of_the_mean_size": 3.1, "mean_absolute_difference_in_changes_between_members_as_percent_of_their_mean_size": 29.4}, "rev-vdW-DF2 against r²SCAN+rVV10": {"on_each_member's_sign": {"agree": 2, "disagree": 0}, "on_each_pair's_order": {"agree": 1, "disagree": 0}, "mean_difference": 0.325, "mean_absolute_difference_as_percent_of_the_mean_size": 12.0, "mean_absolute_difference_in_changes_between_members_as_percent_of_their_mean_size": 5.9}, "RPBE against r²SCAN+rVV10": {"on_each_member's_sign": {"agree": 2, "disagree": 0}, "on_each_pair's_order": {"agree": 0, "disagree": 1}, "mean_difference": 1.18, "mean_absolute_difference_as_percent_of_the_mean_size": 43.5, "mean_absolute_difference_in_changes_between_members_as_percent_of_their_mean_size": 141.2}}}]}